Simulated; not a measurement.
{"formula": "LiFeSiO4", "space_group": "Pc", "property": "electric field gradients and quadrupole couplings", "method": {"name": "r²SCAN+U (U = 2.5 eV on Fe)", "program": "dft", "known_error": "In our tests on 74 crystals, none a known magnet or with a U, 83 quadrupole couplings lay typically 10% from the measured ones, but small ones can be far off, and in four salts with nearly degenerate d orbitals Fe's Mössbauer splittings were mostly 1.6 to 3 times too large."}, "notes": ["The gradients are for atoms at rest. Vzz is the tensor's principal value of largest size. A coupling is the size of eQVzz/h, for the isotope's tabulated quadrupole moment Q (Stone, IAEA, INDC(NDS)-0833, 2021). A site's number counts its element's sites in the structure's order.", "The gradients are those of the magnetic state, whose order, uneven filling of the orbitals or slight distortion can give a site a gradient or an asymmetry that the structure's symmetry forbids. Where it makes a site's atoms differ, the largest is given. An NQR line leaves out the hyperfine field of that order, which would split it.", "The remaining notes are on the crystal's structure and ground state.", "In our tests on oxides, the gap in r²SCAN with a U missed measured ones by 0.5 eV on average, and was about as often too wide as too narrow.", "r²SCAN+U can choose the wrong magnetic order, or give one to a crystal that really has none."], "caution": "Some of these results are doubtful; see the notes after them.", "values": {"sites": {"Li": {"Vzz_1e21_V_per_m2": -0.138, "asymmetry": 0.51, "Vzz_axis": "at 28° to its shortest bond (to O)", "isotope": "7Li", "quadrupole_coupling_size_MHz": 0.134, "highest_NQR_line_MHz": 0.07}, "Fe": {"Vzz_1e21_V_per_m2": 4.42, "asymmetry": 0.95}, "Si": {"Vzz_1e21_V_per_m2": -0.97, "asymmetry": 0.85}, "O1": {"Vzz_1e21_V_per_m2": 5.93, "asymmetry": 0.84, "isotope": "17O", "quadrupole_coupling_size_MHz": 3.67, "highest_NQR_line_MHz": 0.997}, "O2": {"Vzz_1e21_V_per_m2": 5.56, "asymmetry": 0.9, "isotope": "17O", "quadrupole_coupling_size_MHz": 3.44, "highest_NQR_line_MHz": 0.925}, "O3": {"Vzz_1e21_V_per_m2": 5.9, "asymmetry": 0.55, "isotope": "17O", "quadrupole_coupling_size_MHz": 3.65, "highest_NQR_line_MHz": 1.04}, "O4": {"Vzz_1e21_V_per_m2": 5.64, "asymmetry": 0.94, "isotope": "17O", "quadrupole_coupling_size_MHz": 3.49, "highest_NQR_line_MHz": 0.932}}}, "structure": {"cell": {"a": 4.966, "b": 5.541, "c": 7.764, "beta": 128.98}, "sites": [["Li", "2a", 0, 0.1655, 0], ["Fe", "2a", 0.2467, 0.336, 0.7478], ["Si", "2a", 0.7453, 0.3321, 0.251], ["O", "2a", 0.036, 0.1756, 0.473], ["O", "2a", 0.4001, 0.3614, 0.2317], ["O", "2a", 0.6331, 0.2065, 0.0235], ["O", "2a", 0.8987, 0.3979, 0.772]], "relaxed_in": "r²SCAN+U (U = 2.5 eV on Fe)", "starting_structure": "a calculated one from the Materials Project"}, "ground_state": {"method": "r²SCAN+U", "program": "dft", "energy_above_hull_meV_per_atom": 82, "magnetic_order": "antiferromagnetic"}, "notes_on_the_results": {"notes": ["Where the asymmetry is near 1, Vzz's sign and axis say little.", "The remaining notes are on the crystal's structure and ground state.", "Another structure of this formula, one from the Materials Project in space group R3, lies 62 meV per atom below the crystal."]}, "run_times": {"this_property": ["r²SCAN+U single point with electric field gradients (28 atoms, 120 k-points, spin-polarised): 35 s on 16 vCPUs (AMD EPYC)."]}}